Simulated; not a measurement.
{"formula": "BaI2·2H2O", "space_group": "C2/c", "property": "relaxed structure and formation energy", "method": {"name": "r²SCAN", "program": "dft", "known_error": "On oxides and halides in our tests, it missed measured formation enthalpies by 0.07 eV per atom and volumes by 1% on average. Its competing phases and elements may have used any of our builds. Put on one zero, their energies agreed within 0.13 meV per atom in nine of ten, but about one magnetic run in fifty ended in another state."}, "notes": ["A learned potential took the relaxation's first steps, and DFT finished it. No distortion of lower symmetry was looked for, except any that an order of spins or orbitals brings, so the crystal may be unstable against one.", "The values with spin–orbit coupling rest on a further run, with no atom moved. All the others leave it out.", "The hull is built from a list of measured and predicted phases of these elements, in the same method. Most of those were relaxed by a learned potential and then loosely by DFT, which in a few left the potential's cell as it was.", "The formation energy leaves out zero-point energy, which matters with so much hydrogen.", "A label such as H1 counts that element's sites, in the structure's order.", "The formation energy is relative to bcc Ba, O₂ molecules, H₂ molecules and solid I₂.", "Our list of phases has no other structure of this formula, so none was compared.", "The gap in r²SCAN is typically 20 to 30% too narrow, by our tests.", "With spin–orbit coupling a gap in r²SCAN is usually too narrow, so it needn't be nearer the real one than the gap without."], "structure": {"cell": {"a": 11.163, "b": 7.622, "c": 8.667, "beta": 112.94}, "sites": [["Ba", "4e", 0, 0.0969, 0.25], ["O", "8f", 0.0061, 0.2178, 0.9424], ["H", "8f", 0.0684, 0.2913, 0.6219], ["H", "8f", 0.0811, 0.2908, 0.9543], ["I", "8f", 0.2107, 0.4804, 0.3494]], "relaxed_in": "r²SCAN", "before_relaxation": {"source": "a calculated one from the Materials Project", "space_group": "C2/c", "cell": {"a": 11.111, "b": 7.66, "c": 8.801, "beta": 110.96}, "sites": [["Ba", "4e", 0, 0.0957, 0.25], ["O", "8f", 0.0044, 0.2179, 0.9448], ["H", "8f", 0.0736, 0.287, 0.6133], ["H", "8f", 0.0764, 0.2962, 0.9481], ["I", "8f", 0.2082, 0.482, 0.3508]]}}, "values": {"formation_energy_eV_per_atom": -1.425, "energy_above_hull_meV_per_atom": 0, "cohesive_energy_eV_per_atom": 3.6, "band_gap_eV": 4.45, "gap_is_direct": false, "least_direct_gap_eV": 4.47, "density_g_per_cm3": 4.18, "volume_Å3_per_atom": 18.86, "magnetic_order": "none", "formation_energy_with_spin_orbit_eV_per_atom": -1.419, "band_gap_with_spin_orbit_eV": 4.22, "least_direct_gap_with_spin_orbit_eV": 4.22, "dimensions_of_bonding": 3, "is_polar": false, "nearest_neighbours_Å": {"O–H": 0.98, "H–I": 2.64, "Ba–O": 2.85}, "neighbours": {"Ba": "4 O (2 at 2.85 and 2 at 2.91 Å) and 6 I (2 at 3.64, 2 at 3.75 and 2 at 3.76 Å)", "O": "2 H at 0.98 Å (104° apart) and 2 Ba at 2.85 and 2.91 Å (Ba–O–Ba 105°)", "H1": "1 O at 0.98 Å, facing 1 I at 2.65 Å (O–H···I 159°)", "H2": "1 O at 0.98 Å, facing 1 I at 2.64 Å (O–H···I 154°)", "I": "2 H at 2.64 and 2.65 Å (bonded to other atoms) and 3 Ba (1 at 3.64, 1 at 3.75 and 1 at 3.76 Å)"}, "lowest_mixture_of_other_formulas": [{"formula": "BaI2·H2O", "space_group": "Pnma", "share_of_atoms": 0.667, "formation_energy_eV_per_atom": -1.607, "structure_is_by_analogy": true}, {"formula": "H2O", "space_group": "Cmc2_1", "share_of_atoms": 0.333, "formation_energy_eV_per_atom": -1.045, "structure_is_from": "the Materials Project"}], "energy_above_that_mixture_meV_per_atom": -6}, "measured": ["Measured: density 4.205 g/cm³.", "Measured: formation enthalpy -1218 kJ/mol for BaI2(H2O)2 (monoclinic, 298 K).", "Measured: formation enthalpy -1218 kJ/mol for BaI2(H2O)2, or -1.403 eV/atom (monoclinic, 298 K)."], "notes_on_the_results": {"notes": ["Through its 4 O and 6 I, Ba shares faces with 2 Ba, edges with 2 Ba, and corners with 4 Ba.", "The relaxed crystal is itself among the listed phases, one from the Materials Project, and the Materials Project or the COD lists a sample in its space group.", "No moments survive from a start with parallel spins.", "The band gap is indirect, from a point near k = (0.67, 0, 0) to Γ. The least direct gap lies at Γ. Here k is in the reciprocal axes of the conventional cell."]}, "run_times": {"relaxation_and_ground_state": ["r²SCAN single point, 2 runs (18 atoms): 11 s (18 k-points) and 19 s (30 k-points, spin-polarised) on 4 vCPUs (AMD EPYC).", "r²SCAN single point (18 atoms, 147 k-points): 10 s on 16 vCPUs (AMD EPYC).", "r²SCAN relaxation (18 atoms, 30 k-points, 6 steps): 10 s on 16 vCPUs (AMD EPYC).", "r²SCAN single point with band energies (18 atoms, 30 k-points, bands at 62 k-points): 11 s on 16 vCPUs (AMD EPYC).", "r²SCAN single point with band energies (18 atoms, 30 k-points, bands at 10 k-points): 10 s on 4 vCPUs (AMD EPYC).", "r²SCAN+SOC single point with band energies, 2 runs (18 atoms, 18 k-points): 11 s (bands at 11 k-points) and 12 s (with a search for the band edges over many further k-points) on 16 vCPUs (AMD EPYC).", "Together these used 17 vCPU-minutes."]}}